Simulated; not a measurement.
{"title": "Diffusion of Sn through RuTi, by Ti vacancies", "series": ["Guests in RuTi, on the Ti site", "Sn in intermetallic compounds, on a host atom's site"], "method": "Plane-wave PAW DFT in our DFT code, in a neutral periodic cell of the ideal crystal, of fixed size, at 0 K, with no zero-point energy or spin–orbit coupling. The learned potential PET-OMat-S 1.0 proposed starting structures, and gives none of the values. r²SCAN relaxed them with quicker settings: a 2×2×2 k-mesh, a smearing of 0.2 eV, coarser grids, larger cores for a host's late metals, and plane waves that fade out around 390 eV. r²SCAN's energies are single points at those structures, on a 5×5×5 mesh (interpolated from a coarser one) with that cutoff at 450 eV and a search for lower electronic and magnetic states, and are extrapolated from a smearing of 0.1 eV to none. PBEsol, RPBE and optB86b-vdW gave single points on the coarse mesh, with spin only where r²SCAN has moments and with those structures stretched to each one's own lattice, and take r²SCAN's correction for the mesh.", "search": "The potential found 8 forms and tried 52 paths between them. r²SCAN then made 9 relaxations, screened the saddles that could matter by single points, and made 2 climbing-image elastic bands, from bent starts. No saddle's vibrations were calculated. The search allows one vacancy, within 5.6 Å of the guest, and at most one host atom on a wrong site, so it leaves out clusters of vacancies. This is diffusion through the perfect lattice, while in a real film grain boundaries are often much faster.", "definitions": "The migration barrier is the highest saddle of the lowest path found on which the guest can travel without end, over the defect's lowest form. The pair has to travel as a whole, so the vacancy must also get round the guest, or leave it and come back. A binding energy is positive where the two attract. The activation energies are the highest saddle over the lone guest on its site, with and without the cost of making the vacancy, and hold at low temperature while few guests are paired. But where a vacancy costs less than the binding energy, most guests on these sites are paired in equilibrium, so the one with equilibrium vacancies counts from the pair, and equals the migration barrier. Clusters aren't allowed for. A guest that prefers another sort of site has to pay that difference too. A removed host atom goes to a reservoir at either of two limits. Each is where the host meets that pure element (hexagonal close-packed Ru; hexagonal close-packed Ti) or, if that comes first, where the other element's vacancies cost nothing. Each method has its own limits, which are named as in r²SCAN. These are outer bounds, which ignore antisites, the host's other compounds and any that the guest would form. A relaxation volume is by how much the defect would swell a free crystal, and directions are on the conventional cell's three axes.", "known_errors": "Against measurements, the main method's activation energies with equilibrium vacancies, taken at a pure element's chemical potential or midway between the two and not at these records' narrower limits, were 51% off on average (2.25 eV, and at worst 101% too high, for Mo in MoSi₂) for 10 cases in TiC, ZrC, NbC, NiAl, MoSi₂, TiSi₂, CoSi₂ and TiN, and 9 were too high. That misses our mark for the values. The other functionals erred alike. The cell's size and the search's limits explain a part. The rest, which wasn't tested, is probably that real samples are off stoichiometry, and diffuse by clusters of defects or along boundaries. So diffusion in a real film may be many decades faster. The barrier wasn't checked apart from the other terms. In tests, a final mesh 1.6 times as dense moved 9 barriers by 0.01 eV on average (0.4% of their size, and 0.03 eV at most), and 21 vacancies' formation energies by 0.03 eV on average (1.4% of their size, and 0.13 eV at most). Cells of twice the size moved 14 barriers by 0.09 eV on average (3.0% of their size, and 0.39 eV at most), and 12 vacancies' formation energies by 0.07 eV on average (2.3% of their size, and 0.29 eV at most). VASP in our DFT code's place moved 7 barriers by 0.01 eV on average (0.3% of their size, and 0.02 eV at most), and 4 vacancies' formation energies by 0.01 eV on average (0.3% of their size, and 0.02 eV at most). The search can miss a lower path or form. Of 53 routes that a test searched again, twice as hard and with other potentials, 4 ended with a saddle or a resting form over 0.1 eV lower, and 2 with one that much higher, by up to 23% of the barrier. Binding energies are less sure in proportion. The denser mesh moved 7 of them by 0.03 eV on average (9% of their size, and 0.06 eV at most), and the larger cells moved 10 by 0.04 eV (10%, and 0.14 eV at most).", "doubts": ["Some of these results are doubtful; see the notes after them."], "host": {"name": "RuTi", "structure": "CsCl type", "space_group": "Pm-3m (221)", "r²SCAN lattice constants, Å": [3.066, 3.066, 3.066], "r²SCAN bulk modulus, GPa": 229, "supercell": "108 sites, at least 13.01 Å from their images", "formation energy, eV per atom": {"r²SCAN": -0.85, "PBEsol": -0.75, "RPBE": -0.74, "optB86b-vdW": -0.76}, "r²SCAN mean Bader charges, e": {"Ru": -1.45, "Ti": 1.45}, "r²SCAN chemical potentials, in eV from the pure elements'": {"Ru-rich": {"Ru": 0.0, "Ti": -1.7}, "Ti-rich": {"Ru": -1.7, "Ti": 0.0}}}, "values": {"migration barrier, eV": {"r²SCAN": 2.68, "PBEsol": 2.68, "RPBE": 2.49, "optB86b-vdW": 2.6}, "vacancy's formation energy, eV": {"against pure Ti": {"r²SCAN": 3.86, "PBEsol": 3.66, "RPBE": 3.38, "optB86b-vdW": 3.44}, "Ru-rich": {"r²SCAN": 2.16, "PBEsol": 2.15, "RPBE": 1.9, "optB86b-vdW": 1.91}, "Ti-rich": {"r²SCAN": 3.86, "PBEsol": 3.66, "RPBE": 3.38, "optB86b-vdW": 3.44}}, "activation energy with equilibrium vacancies, eV": {"Ru-rich": {"r²SCAN": 4.73, "PBEsol": 4.78, "RPBE": 4.29, "optB86b-vdW": 4.46}, "Ti-rich": {"r²SCAN": 6.43, "PBEsol": 6.29, "RPBE": 5.78, "optB86b-vdW": 5.99}}, "binding energy of the lowest pair, eV": {"r²SCAN": 0.11, "PBEsol": 0.05, "RPBE": 0.09, "optB86b-vdW": 0.05}, "activation energy at a fixed concentration of vacancies, eV": {"r²SCAN": 2.57, "PBEsol": 2.63, "RPBE": 2.39, "optB86b-vdW": 2.55}, "r²SCAN binding energy of a pair 5.31 Å apart, partly with the quicker settings, eV": -0.07, "the path's highest hop that moves the guest": {"in which": "the guest moves 2.91 Å", "its top over the lowest pair, eV": {"r²SCAN": 2.64, "PBEsol": 2.59, "RPBE": 2.35, "optB86b-vdW": 2.47}}, "directions": "That barrier is for travel in all three dimensions.", "agreement": "r²SCAN, PBEsol, RPBE and optB86b-vdW put the migration barrier from 2.49 to 2.68 eV, a spread of 7% of r²SCAN's value."}, "rates": {"about": "Each is log₁₀ of a rate in s⁻¹, as ν exp(−E/kT) with that functional's energy. ν is 5.7 THz, the frequency in a sine-shaped well of the limiting hop's r²SCAN height, length and mass. That leaves out the entropy and the number of equivalent hops, which can add two or more decades, and an error of 0.1 eV is 0.75 decades at 400 °C.", "one pair's passages over the highest saddle": {"100 °C": {"r²SCAN": -23.4, "PBEsol": -23.5, "RPBE": -20.8, "optB86b-vdW": -22.4}, "400 °C": {"r²SCAN": -7.3, "PBEsol": -7.3, "RPBE": -5.9, "optB86b-vdW": -6.7}, "800 °C": {"r²SCAN": 0.2, "PBEsol": 0.2, "RPBE": 1.1, "optB86b-vdW": 0.5}}}, "the lowest form, in r²SCAN": {"form": "The guest is on a site of Ti, 0.08 Å from its centre. Empty site: Ti (3.0 Å from the guest).", "guest's nearest atoms' distances, Å": {"Ru": [2.68, 2.68, 2.68, 2.68, 2.75, 2.75, 2.75, 2.75], "Ti": [3.05, 3.05, 3.05, 3.05, 3.13]}, "guest's Bader charge, e": 0.35, "guest's Bader volume, Å³": 16.1, "guest's moment, μB": 0.0, "relaxation volume, Å³": -1.8, "atoms around the guest (x y z from it, Å)": "Ru 1.59 -1.47 1.59; Ru -1.59 -1.47 -1.59; Ru 1.59 -1.47 -1.59; Ru -1.59 -1.47 1.59; Ru 1.56 1.65 1.56; Ru 1.56 1.65 -1.56; Ru -1.56 1.65 -1.56; Ru -1.56 1.65 1.56; Ti 3.05 0.07 0.00; Ti -3.05 0.07 0.00; Ti 0.00 0.07 -3.05; Ti 0.00 0.07 3.05; Ti 0.00 3.13 0.00"}, "the highest saddle, in r²SCAN": {"on a hop in which": "an atom of Ti moves 2.88 Å", "that atom's nearest atoms' distances, Å": {"Ru": [2.36, 2.37, 2.37, 2.37]}, "guest's nearest atoms' distances, Å": {"Ru": [2.69, 2.69, 2.71, 2.71, 2.74, 2.74, 2.74, 2.74], "Ti": [3.04, 3.06, 3.08, 3.09, 3.11, 3.36]}, "guest's Bader charge, e": 0.35, "guest's Bader volume, Å³": 16.1, "guest's moment, μB": 0.0, "relaxation volume, Å³": 3.2, "atoms around the guest (x y z from it, Å)": "Ru -1.57 -1.60 1.49; Ru -1.58 1.60 1.49; Ru 1.56 1.73 1.38; Ru 1.56 -1.73 1.37; Ru 1.56 -1.56 -1.63; Ru 1.56 1.56 -1.63; Ru -1.57 1.56 -1.62; Ru -1.57 -1.56 -1.62; Ti -3.04 0.00 -0.04; Ti 3.06 0.00 0.01; Ti -0.03 3.08 -0.08; Ti -0.03 -3.08 -0.08; Ti -0.01 0.00 -3.11; Ti 1.51 -0.01 3.00"}, "path": {"about": "Energies here are r²SCAN's with the quicker settings, over form A, which is the lowest with the final ones. These hops can be repeated without end, and each round advances the guest by 2.17 Å along [1 1 0] on average.", "forms": {"A": {"energy, eV": 0.0, "form": "The guest is on a site of Ti, 0.08 Å from its centre. Empty site: Ti (3.0 Å from the guest)."}, "B": {"energy, eV": 0.12, "form": "The guest is on a site of Ti, 0.01 Å from its centre. Empty site: Ti (4.3 Å from the guest)."}}, "hops": [{"from": "A", "to": "B", "in which": "an atom of Ti moves 2.88 Å", "top, eV": 2.66}, {"from": "B", "to": "A", "in which": "an atom of Ti moves 2.88 Å", "top, eV": 2.66}, {"from": "A", "to": "A", "in which": "the guest moves 2.91 Å", "top, eV": 2.64}]}, "notes_on_the_results": {"doubts": ["A host atom's hop limits the path, and atoms can take wrong sites well under its top. Cycles with two host atoms on wrong sites weren't tried, so the barrier is an upper bound."]}, "run_times": ["r²SCAN relaxation of the perfect supercell, in our DFT code (108 atoms): 68 s on 16 vCPUs (AMD EPYC).", "r²SCAN single points at the full cutoff, on the fine mesh with a search for lower electronic states, and on the coarse mesh, in our DFT code, 2 runs (107 to 108 atoms): 961 to 984 s each on 16 vCPUs (AMD EPYC).", "single points in PBEsol, RPBE, optB86b-vdW, in our DFT code, 2 runs (107 to 108 atoms): 192 to 217 s each on 8 vCPUs (AMD EPYC).", "relaxations of a reference crystal or molecule in each functional, in our DFT code, 8 runs (2 to 4 atoms): 6 to 54 s each on 8 vCPUs (AMD EPYC).", "a search for forms and paths with the learned potential PET-OMat-S 1.0, which only proposes structures (107 atoms): 533 s on 8 vCPUs (AMD EPYC).", "a stretch of the search for the lowest path, which is many r²SCAN relaxations and elastic bands, in our DFT code (107 atoms): 56 s on one H100.", "r²SCAN single points at the full cutoff, on the fine mesh with a search for lower electronic states, and on the coarse mesh, in our DFT code, 4 runs (107 to 108 atoms): 38 to 42 s each on one H100.", "single points in PBEsol, RPBE, optB86b-vdW, in our DFT code, 2 runs (107 to 108 atoms): 14 to 21 s each on one H100.", "a search for single sites' forms with the learned potential PET-OMat-S 1.0, which only proposes structures, 2 runs (107 to 108 atoms): 47 to 243 s each on 4 vCPUs (AMD EPYC).", "r²SCAN relaxations of one site, in our DFT code, 2 runs (107 to 108 atoms): 157 to 162 s each on 8 vCPUs (AMD EPYC, Intel Xeon Platinum 8488C)."]}